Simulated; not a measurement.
{"material": "amorphous Si₄₉Al₃₄Mg₁₇ oxide", "nominal_atomic_percent": {"Al": 12.78, "Mg": 6.39, "O": 62.41, "Si": 18.42}, "how_its_cells_were_made": "The learned potential PET-MAD-S 1.6 cooled 6 melts of about 97 atoms (starting temperature 3600 to 4300 K) at 80 to 94 K/ps, with its pressure corrected to DFT's, to 45% of their starting temperature, and then to 300 K in a few ps. VASP, in r²SCAN+rVV10 without spin, then relaxed each glass's atoms and volume at 0 K. Springs kept the hot anions from pairing. So fast a quench leaves more disorder than a real glass has, and the composition may really crystallise or unmix.", "cell": "Number 3 of 6. One cell's values scatter about the glass's.", "atoms_in_the_cell": {"Al": 14, "Mg": 7, "O": 64, "Si": 18}, "structure": {"method": "A learned potential's quench, last relaxed in r²SCAN+rVV10 by our DFT code.", "cubic_cell_side_angstrom": 10.934, "positions_angstrom": {"Al": [[1.0, 3.02, 0.83], [7.32, 4.46, 9.14], [6.61, 0.25, 5.89], [8.02, 1.1, 3.19], [1.87, 7.65, 2.86], [0.28, 9.81, 6.2], [4.33, 2.49, 4.73], [6.94, 1.57, 8.24], [6.44, 5.41, 0.4], [4.79, 6.84, 9.27], [3.79, 5.07, 5.52], [2.77, 4.55, 2.61], [6.45, 3.4, 6.15], [4.13, 0.14, 8.07]], "Mg": [[3.06, 8.06, 6.53], [8.93, 3.33, 1.04], [10.51, 4.13, 9.06], [8.58, 8.76, 9.77], [8.72, 9.53, 4.05], [9.99, 7.22, 4.82], [10.86, 0.85, 9.25]], "O": [[9.57, 7.7, 8.42], [6.06, 1.91, 5.27], [5.15, 8.0, 10.54], [4.89, 1.92, 0.49], [9.96, 2.4, 8.27], [1.01, 4.44, 2.29], [6.92, 1.18, 1.87], [7.13, 9.98, 0.02], [7.29, 6.66, 1.22], [4.79, 10.61, 1.78], [9.28, 10.57, 9.68], [2.9, 7.71, 4.57], [5.67, 0.69, 7.46], [2.72, 5.85, 6.72], [0.51, 1.69, 1.87], [3.8, 3.38, 9.71], [6.11, 5.71, 9.55], [6.46, 9.4, 6.2], [3.17, 1.47, 5.51], [1.41, 2.04, 10.18], [7.58, 4.13, 10.85], [8.66, 2.76, 3.18], [3.21, 6.29, 2.61], [9.5, 0.06, 2.92], [0.56, 6.67, 3.67], [9.44, 8.02, 0.55], [7.84, 4.09, 5.4], [4.95, 6.14, 4.76], [5.0, 4.62, 0.94], [4.89, 7.64, 7.64], [7.4, 7.01, 7.09], [9.89, 6.16, 6.35], [9.82, 2.3, 5.53], [4.69, 10.38, 9.56], [2.79, 3.46, 1.17], [9.22, 1.16, 0.69], [4.63, 2.09, 3.04], [5.02, 8.26, 3.02], [8.1, 0.98, 7.0], [2.62, 9.17, 2.41], [9.61, 5.66, 1.91], [0.53, 8.57, 9.87], [3.24, 6.09, 9.28], [1.05, 8.51, 7.29], [4.77, 3.81, 6.13], [10.15, 4.6, 4.21], [0.75, 6.17, 8.58], [3.21, 4.02, 4.2], [8.83, 7.79, 3.19], [10.56, 3.75, 0.03], [4.11, 10.35, 4.29], [7.5, 0.0, 4.41], [0.94, 7.53, 1.35], [6.82, 3.3, 7.91], [10.7, 0.27, 7.19], [9.91, 9.03, 5.43], [0.12, 10.12, 0.94], [7.3, 1.46, 9.88], [6.84, 8.89, 8.8], [8.8, 5.21, 8.54], [3.46, 10.03, 6.79], [1.73, 3.9, 8.37], [2.9, 1.35, 8.24], [1.52, 10.28, 5.11]], "Si": [[4.08, 9.62, 2.84], [6.38, 8.27, 7.3], [10.83, 5.36, 2.97], [10.43, 0.49, 1.68], [2.5, 2.6, 9.1], [0.12, 8.56, 0.51], [5.81, 9.39, 10.08], [8.15, 0.35, 10.62], [3.0, 10.83, 5.39], [0.3, 7.75, 8.5], [5.3, 1.22, 1.89], [4.21, 3.36, 0.35], [8.88, 6.46, 7.48], [2.22, 5.48, 8.22], [9.08, 3.46, 4.61], [9.66, 1.52, 6.94], [4.19, 7.09, 3.75], [8.73, 7.05, 1.77]]}}, "density": {"method": "The volume that VASP's r²SCAN+rVV10 gave after the learned potential's quench.", "known_error": "It was 4% from the measured density (root mean square) in 45 oxide glasses and dense films.", "g_per_cm3": 2.64}, "thermal_conductivity": {"method": "Calculated by the harmonic theory of Allen and Feldman, in r²SCAN+rVV10 without spin, by our plane-wave PAW DFT code. That relaxed the cell's atoms again at its volume, to 0.003 eV/Å, and found its force constants by perturbation theory, at 500 eV and Γ. They were interpolated to 4×4×4 wavevectors, with the long-ranged forces of the Born charges. A mode's diffusivity sums its couplings to the others by the heat flux, and we gave that sum's delta function a Gaussian's standard deviation of 1.4 meV, which is four spacings of the lower half of the modes. The modes have Bose–Einstein statistics, and the structure is frozen at every temperature. Anharmonicity, the long free paths of sound waves, any electrons' heat and a film's interfaces are left out.", "known_error": "It usually reads low, and it failed its check on films. For about 55 bulk oxide glasses at room temperature, it gave a median 0.8 of the measured value, and 0.65 to 1.1 for eight in ten. About a quarter of those were measured as diffusivities, which we multiplied by our own heat capacities. For 19 oxide and nitride films the median was 0.8 too, but that range was 0.5 to 1.6, and it predicted the changes between one laboratory's films no better than assuming none. In–Zn and In–Ga–Zn oxides read 0.45 to 0.75, and no oxide of Hf or Zr could be checked. Other temperatures are nearly unchecked, and the cold values can be much lower still, as Si₃N₄'s was at 100 K.", "at_300_k_w_per_m_k": 0.999, "along_x_y_and_z_at_300_k_w_per_m_k": [0.947, 1.14, 0.913], "by_temperature_w_per_m_k": {"100 K": 0.459, "150 K": 0.668, "200 K": 0.815, "250 K": 0.921, "300 K": 0.999, "400 K": 1.1, "500 K": 1.17, "600 K": 1.21}}, "dielectric_response": {"method": "Perturbation theory in r²SCAN+rVV10 by our DFT code, on a shifted 2×2×2 mesh, with the ions' part from the harmonic modes at Γ. One soft mode can dominate that part in a cell.", "known_error": "These weren't themselves checked against measurements. In 356 oxide cells both constants were a median 2% above those of a method in VASP, whose static constant erred by about 25% against measured oxides. That one was 1.6 to 1.8 times too high for five of nine films with much La or Zr, and only 0.4 to 0.6 of the four highest measured constants, those of Nb₂O₅, SrTa₂O₆, LaLuO₃ and a bismuth borate.", "electronic_dielectric_constant": 2.45, "static_dielectric_constant": 5.86, "mean_born_charges_e": {"Al": 2.67, "Mg": 2.03, "O": -1.68, "Si": 3.1}}, "run_times": ["r²SCAN+rVV10 relaxation, perturbation theory with a field and Allen–Feldman sums in our DFT code (103 atoms): 431 s on 16 vCPUs (AMD EPYC)."]}